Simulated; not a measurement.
{"film": "amorphous In–Sn–Zn oxide (In:Sn:Zn = 3:1:2)", "defect": "a proton", "series": "Protons in whole cells of amorphous oxides, from film to film", "method": "Plane-wave PAW DFT in our DFT code, at the one k-point (¼, ¼, ¼) and at the film's own fixed lattice. r²SCAN found the structures, with the middle of a smooth cutoff at 330 eV in the searches and then at 540 eV. HSE06, DD-PBE0 and HISS are single points at those structures, at 510 eV. DD-PBE0 has 1/ε∞ = 0.251 of exact exchange, by the film's calculated ε∞, and HISS is a double range-separated hybrid. An even number of electrons was relaxed without spin, and then tested for a lower magnetic state in r²SCAN, but not in the hybrids. \"HSE06, relaxed\" has each structure converged again in HSE06. The search alone was at the k-point (½, ½, ½). A site is named by the metals about its O in the perfect film. The proton was relaxed from three starts on every O, and from more on the lower ones, with no anneal of the film. The hydride was relaxed in holes throughout the cell, and again about the lowest. A minimum or a hop wasn't kept if its atoms that move over 0.5 Å are 20 or more, and form a chain across the cell, and so join their own images. A glass can relax for good when it's disturbed. So at low or limiting minima the defect was undone and the film relaxed, and any gain of over 0.05 eV was added back there, and at each minimum that is nearer to that film than to the first. That test can miss a gain, so a low site may still owe some of its depth to one. It can also find a gain that a form hadn't taken, which puts that form too high. At −1, H was also searched throughout the cell as a hydroxyl beside two electrons that metals trap, mostly by drawing two metals together as the O between them made way, or by making room for a lone pair on any Sn, Sb or Ge. That search was at (¼, ¼, ¼), and passed over any form whose undoing left the glass itself lower. Each such form has its own correction for images. It had no hops, so how fast it arises is unknown. The table's energies are r²SCAN single points at 540 eV on the search's structures. An O's lowest minimum may also be one that the search for hops came upon, and the low sites were searched hardest. The cell's lowest were relaxed again at 540 eV. A formation energy has the Fermi level at the same method's conduction edge, with the atoms at rest, counts O from ½O₂ and H from ½H₂, and has Kumagai and Oba's correction for a charge's images, as the mean over the cell's converged structures at that charge. The level is the Fermi level at which the lowest forms that were found at the two charges tie, wherever they lie in the cell. It's counted from that edge, so one in the gap is negative. Lengths, charges and harmonic wavenumbers are r²SCAN's. A metal counts as bonded to O and to H within 2.65 and 2.45 Å for In, 2.6 and 2.35 Å for Sn and 2.5 and 2.25 Å for Zn. A bond to O is broken or made if it passes that by 0.15 Å on both sides.", "film's_making": "The film is modelled by 6 cubic and periodic cells of 145 atoms, with no surface and no hydrogen of their own. They're fully oxidised (In at +3, Sn at +4, Zn at +2), so no cation dopes them, and they have no carriers. A learned potential cooled each from a melt, at 30 K/ps from 1,900 to 700 K, at no pressure. Its cations began mixed at random, and cells so small can't show whether they would separate. r²SCAN relaxed the cells to zero pressure, though a cube keeps a shear stress, mostly of 1 to 2 GPa, and aged them: it put a vacancy (neutral, and +2) or a proton at each O, or a hydride beside each metal atom, relaxed, undid that and relaxed again, and kept forms that were over 0.04 eV lower with no O–O or metal–metal bond. A wider search can still find lower ones. A sputtered or ALD film isn't made so, and its structure may differ.", "known_errors": "The following tests are of the same methods in amorphous In–Ga–Zn oxides, and not in this film. In six cells of different compositions, r²SCAN's search for the proton went on with more starts at every O and about 70% more hops, which lowered the lowest site in one, by 0.06 eV. An anneal by a learned potential, of 32 ps at up to 900 K, then led to a deeper site in two, by 0.12 and 0.18 eV (9 and 15% of the long-range barrier), or in all six, by up to 0.5, if changes that span the cell count. None of those cells was of lowered density. Some of a site's depth in a hybrid may be a gain of the film's that r²SCAN lacks. The remaining tests were of defects at single sites in such films. Forms in five compositions were relaxed again in cells eight times as large, in r²SCAN at the lower cutoff and with no new search. Some bare vacancies then gave their electrons to the band, and fell by 0.4 to 1.5 eV (30% of r²SCAN's gap or more), so the small cell can hold forms that a film wouldn't. They were all three neutral ones whose filled level lay within 0.3 eV of the conduction edge, three of 13 from there to 0.7, and seven of nine at +1 within 0.6, but none of 13 deeper forms. With electrons kept at the defect, 39 levels moved by 0.05 eV (root mean square; 4% of that gap), and 81 formation energies by 0.06, but 20 others, in which more than five atoms move over 0.5 Å, by 0.18 (15%). At the same structures, 16 r²SCAN levels differed in VASP by 0.04 eV, and 40 formation energies by 0.07 (root mean squares; 3 and 5% of the gap). From each method's conduction edge, 29 levels lay on average 0.57 eV higher in r²SCAN than in the RPA with G₀W₀'s edge, and 0.40 higher in HSE06 (19 and 14% of G₀W₀'s gap). DD-PBE0's and HISS's differed from the RPA's by 2 and 5% of it (root mean squares), though their gaps are 17% wider. Those tests were made before the hydroxyl was searched at −1. With about twice the starts its energy stayed within 0.05 eV at 17 of 24 sites, fell at six, by up to 0.3 eV (about 25% of r²SCAN's gap), and rose at one, by 0.4. A site then also starts from the whole cell's other minima, which lowered about one in eight, by a median of 0.3 eV and up to 1.2. Others may be missed by as much. In cells eight times as large, 20 forms with two electrons trapped beside one H were relaxed again too. Five of the nine whose filled level lay over r²SCAN's conduction edge or within 0.3 eV of it gave them to the band, but none of 11 deeper ones. With their electrons kept, their levels moved by 0.05 eV (root mean square; 3% of r²SCAN's gap). With the hydroxyl, 13 r²SCAN levels differed in VASP by 0.02 eV (2% of the gap), and 11 lay on average 0.57 eV over the RPA's, HSE06's 0.36 over, DD-PBE0's 0.04 under and HISS's 0.06 over (19, 12, 1 and 2% of G₀W₀'s gap). The correction for images puts its whole charge at the H, which by a model of two point charges lowers its level by about 0.02 eV.", "lab_check": "Nothing that this method gives for defects in this film has been checked against measurements. Against six measured amorphous oxides with Sn or Mg, HSE06's gaps were on average 31% too narrow, and HISS's and DD-PBE0's 12 and 15% off (root mean squares). What follows is of the same method in oxides of In, Ga and Zn alone. We found no measured thermodynamic level or formation energy of this defect in an amorphous film, so those and their trends with composition are unchecked. r²SCAN and HSE06 make H a shallow donor in crystalline ZnO, In₂O₃ and β-Ga₂O₃, as H or muonium is observed to be, while DD-PBE0 and HISS put its (+1/−1) level 0.3 eV under β-Ga₂O₃'s conduction edge. In dense amorphous InGaZnO₄ each method makes the lowest H⁺ stabler than the lowest H⁻ up to the conduction edge, in all eight cells, and in HSE06 no neutral atom was stable at any of 58 sites, as measured carriers and muons imply. A hydroxyl beside two trapped electrons, which was searched after that check, is stabler than the cell's lowest H⁺ at the edge in one of them in DD-PBE0 and HISS, and in none in r²SCAN or HSE06. With no bar set, H⁻'s filled level there (at the 50 or so sites where it stood out from the valence band) was on average 27% shallower in HSE06 than a measured state that grows with H but may be OH's, and 3 to 6% deeper in HISS and DD-PBE0. Five of hydrogen's harmonic wavenumbers in crystalline ZnO and In₂O₃ were 5.3% from measured ones in r²SCAN (root mean square, with the stretches' anharmonicity taken out), which just misses our bar of 5%. HSE06's gap of amorphous InGaZnO₄ is 21% under measured ones, and DD-PBE0's and HISS's are 8 to 9% over.", "cell": {"name": "cell 1", "atoms": "In30 Sn10 Zn20 O85", "side_Å": 12.26, "film's_density_g/cm³": 6.55, "defects_per_cm³": "5e+20"}, "table_in_r²SCAN": {"columns": "the O and its metals; and at its lowest minimum, H's distances to that O and to the next in Å, the furthest move of an atom of the film in Å, and the energy. Energies are in eV, over the table's lowest.", "rows": ["60 InSnZn 0.981 2.03 0.8 0.94", "61 InSn3 1.012 1.64 0.6 1.17", "62 In2Zn 0.984 1.72 0.9 0.00", "63 In2Zn2 0.996 1.68 0.5 0.78", "64 InSnZn2 0.976 1.85 1.8 0.24", "65 In3Sn 1.037 1.57 0.4 1.48", "66 In2Zn 0.972 2.12 0.2 0.33", "67 In2Sn 0.978 1.93 1.1 0.60", "68 InSnZn 1.001 1.60 0.6 0.45", "69 In2Zn2 0.975 2.17 0.4 0.94", "70 In2Zn 0.968 2.57 1.6 0.42", "71 InZn2 0.971 2.15 0.4 0.50", "72 InSn2 1.017 1.52 0.5 0.86", "73 In3Zn 0.999 1.68 0.7 1.36", "74 In2SnZn 1.027 1.52 0.5 1.90", "75 In2SnZn 0.999 1.74 0.6 0.79", "76 InSnZn 0.972 2.11 0.5 0.52", "77 InSnZn2 1.047 1.50 0.7 0.86", "78 InZn3 0.990 1.73 0.9 1.02", "79 InZn3 0.966 2.09 0.5 0.15", "80 In2Sn 0.969 2.29 1.0 0.67", "81 SnZn2 0.973 1.98 0.5 0.82", "82 InSn2Zn 0.973 2.35 1.0 1.17", "83 InZn3 1.005 1.71 1.1 0.53", "84 In3Zn 1.009 1.67 0.4 1.47", "85 In3Zn 0.969 2.36 1.0 0.69", "86 In2Sn 1.009 1.57 0.2 0.48", "87 In3Zn 0.984 1.91 0.7 0.86", "88 In3Zn 1.000 1.73 0.5 1.06", "89 InSnZn 0.965 2.59 0.6 0.59", "90 In2SnZn 0.979 1.95 0.5 0.80", "91 In4 0.983 1.74 2.7 0.22", "92 InSnZn2 0.978 1.88 1.1 0.20", "93 In2Sn 0.971 2.29 1.1 0.65", "94 In2Sn 0.970 2.05 0.5 1.07", "95 In4Sn 1.009 1.66 0.4 1.04", "96 InSnZn2 1.010 1.67 0.5 1.17", "97 InSnZn2 1.019 1.56 0.5 0.68", "98 In2Zn2 0.997 1.71 0.9 0.94", "99 In3Zn 1.012 1.75 0.8 1.17", "100 InZn3 1.025 1.48 1.0 0.42", "101 In2Zn2 1.005 1.63 0.9 0.96", "102 InSnZn 1.026 1.58 0.8 0.41", "103 Sn2Zn 0.968 2.31 0.2 0.90", "104 InSnZn 1.002 1.68 0.7 0.28", "105 In2Sn 1.005 1.62 0.7 0.62", "106 In3Sn 0.989 1.84 0.5 1.47", "107 In2Zn2 0.983 1.94 0.7 1.18", "108 InSnZn 1.012 1.52 0.7 0.50", "109 InSnZn2 1.011 1.56 0.9 0.69", "110 InSnZn3 1.004 1.68 1.6 0.89", "111 In2Sn 1.007 1.53 1.1 0.68", "112 In2SnZn 0.969 2.29 1.0 1.24", "113 InZn3 1.011 1.67 0.7 0.90", "114 In2SnZn 0.995 1.80 0.8 0.83", "115 In3Sn 1.059 1.45 0.6 0.79", "116 In3Sn 0.984 2.17 0.6 0.65", "117 In3 0.970 2.32 0.6 0.77", "118 Sn3Zn 0.991 1.80 0.8 0.99", "119 In2Sn2 1.030 1.47 0.7 1.61", "120 In3Zn 1.060 1.46 0.7 0.58", "121 Sn2Zn 1.005 1.58 0.5 0.61", "122 In3Zn 1.023 1.50 0.8 0.62", "123 In3 1.037 1.52 1.0 0.66", "124 In4 0.975 2.19 1.3 1.19", "125 In2SnZn 0.977 2.09 0.6 1.23", "126 In4 0.982 1.94 0.6 1.57", "127 In3Zn 0.986 2.09 0.7 1.13", "129 In3Zn 0.979 2.06 1.0 1.05", "130 In2Sn 1.045 1.46 0.6 0.64", "131 In2Zn2 1.034 1.48 1.1 0.36", "132 In3Zn 1.059 1.42 0.6 0.90", "133 In2SnZn 1.005 1.69 0.9 0.66", "134 In3Zn 0.983 1.77 0.9 0.36", "135 In3Zn 0.986 1.78 0.6 1.22", "136 In2SnZn 0.988 1.74 0.7 0.50", "137 In3Zn 0.989 1.83 1.2 0.38", "138 InSn2 0.971 2.30 1.0 0.92", "139 Sn2Zn2 1.052 1.43 0.4 0.73", "140 In2SnZn2 0.982 1.78 0.5 0.95", "141 In3Sn 0.981 2.10 0.6 1.39", "142 In2Zn 0.970 2.51 0.2 0.38", "143 In2Sn 0.980 1.85 1.1 0.58"], "mean_eV": 0.81, "standard_deviation_eV": 0.37, "mean_by_metals_eV": {"In2Zn": "0.28 at 4 sites", "InSnZn": "0.53 at 7 sites", "InZn3": "0.60 at 5 sites", "InSnZn2": "0.64 at 6 sites", "In2Sn": "0.67 at 9 sites", "In2Zn2": "0.86 at 6 sites", "In3Zn": "0.92 at 14 sites", "In4": "0.99 at 3 sites", "In2SnZn": "0.99 at 8 sites", "In3Sn": "1.16 at 5 sites"}}, "O_on_which_no_minimum_was_kept": {"In3Zn": 1, "InSnZn": 1}, "cell's_gap_eV": {"r²SCAN": 1.01, "HSE06": 2.08, "DD-PBE0": 2.78, "HISS": 2.98, "HSE06, relaxed": 2.16}, "lowest_at_charge_+1": [{"site": "O 62 (In2Zn)", "its_metals_in_the_perfect_film_(and_how_many_O_each_has)": "Zn at 2.06 Å (4 O), In at 2.13 Å (6 O), In at 2.15 Å (5 O)", "hydrogen_is": "a hydroxyl", "hydrogen": [{"nearest_O_Å": 0.983, "next_O_Å": 1.73, "between_those_O_Å": 2.7, "nearest_O's_metals": "In at 2.16 Å (6 O), Zn at 2.17 Å (4 O), In at 2.41 Å (6 O)", "Bader_charge_e": 0.6}], "H's_wavenumbers_cm⁻¹": [3312, 1063, 913], "film's_change": {"furthest_move": "O by 0.95 Å", "move_over_0.5_Å": "1 O", "bonds_broken": "1 In–O", "bonds_made": "1 In–O"}, "atoms_within_3.5_Å_xyz": "H 0.00 0.00 0.00; O -0.54 0.75 -0.32; O 0.99 -1.38 0.31; In -2.58 0.08 -0.07; O -1.73 -1.92 -0.58; O 2.21 0.36 -1.46; Sn 0.25 -2.24 -1.45; In 2.65 0.11 0.48; In 0.95 1.98 -1.76; Zn -1.11 2.55 0.76; O -0.05 -0.80 -2.88; O 1.70 0.69 2.39; In -0.25 0.15 3.03; O -2.30 0.00 2.07; O 0.71 3.03 0.13", "formation_energy_eV": {"r²SCAN": -1.5, "HSE06": -1.27, "DD-PBE0": -0.97, "HISS": -0.83, "HSE06, relaxed": -1.24}}, {"site": "O 62 (In2Zn)", "its_metals_in_the_perfect_film_(and_how_many_O_each_has)": "Zn at 2.06 Å (4 O), In at 2.13 Å (6 O), In at 2.15 Å (5 O)", "hydrogen_is": "a hydroxyl", "hydrogen": [{"nearest_O_Å": 0.99, "next_O_Å": 1.61, "between_those_O_Å": 2.58, "nearest_O's_metals": "In at 2.16 Å (6 O), In at 2.22 Å (5 O)", "Bader_charge_e": 0.61}], "H's_wavenumbers_cm⁻¹": [3156, 1078, 899], "film's_change": {"furthest_move": "Zn by 0.40 Å", "bonds_made": "1 Zn–O"}, "atoms_within_3.5_Å_xyz": "H 0.00 0.00 0.00; O -0.55 0.78 0.27; O 1.09 -1.19 -0.04; O -1.71 -1.63 -0.88; In -0.45 0.59 2.47; In 2.55 0.48 0.26; In -2.60 0.40 -0.28; Sn 0.27 -2.00 -1.77; O 2.13 0.74 -1.69; O 1.63 1.03 2.17; In 1.06 -2.56 1.52; O -0.04 -0.50 -3.14; O -2.61 0.33 1.85; O 0.67 3.28 -0.19; In 1.02 2.43 -2.12; Zn -1.23 3.19 0.49", "formation_energy_eV": {"r²SCAN": -1.5, "HSE06": -1.34, "DD-PBE0": -1.04, "HISS": -0.94, "HSE06, relaxed": -1.31}}, {"site": "O 79 (InZn3)", "its_metals_in_the_perfect_film_(and_how_many_O_each_has)": "Zn at 1.98 Å (5 O), Zn at 2.04 Å (5 O), Zn at 2.20 Å (5 O), In at 2.23 Å (6 O)", "hydrogen_is": "a hydroxyl", "hydrogen": [{"nearest_O_Å": 0.966, "next_O_Å": 2.1, "between_those_O_Å": 2.82, "nearest_O's_metals": "Zn at 2.05 Å (5 O), Zn at 2.05 Å (5 O), In at 2.57 Å (6 O)", "Bader_charge_e": 0.54}], "H's_wavenumbers_cm⁻¹": [3698, 938, 667], "film's_change": {"furthest_move": "O by 0.50 Å", "bonds_broken": "1 Zn–O"}, "atoms_within_3.5_Å_xyz": "H 0.00 0.00 0.00; O -0.25 -0.52 -0.77; O -0.56 1.96 0.52; Zn -0.81 -2.13 0.37; O 0.45 -1.33 1.90; Zn 1.44 -0.67 -1.92; In -0.91 1.83 -1.59; In 1.92 1.73 0.27; O 1.25 1.47 -1.79; O 2.62 -0.28 -0.24; In -2.25 0.86 1.33; O -2.47 -1.22 1.00; O -2.83 0.85 -0.86; In 2.28 -1.91 1.05; O 1.69 1.61 2.40; Zn -3.15 -1.16 -0.87", "formation_energy_eV": {"r²SCAN": -1.35, "HSE06": -1.24, "DD-PBE0": -0.94, "HISS": -0.97, "HSE06, relaxed": -1.2}}], "lowest_H⁻_at_charge_−1,_from_143_starts": [{"hydrogen_is": "H on metal", "hydrogen": [{"nearest_O_Å": 2.532, "its_metals": "In at 1.88 Å (5 O), In at 2.07 Å (5 O), In at 2.36 Å (6 O)", "Bader_charge_e": -0.47}], "H's_wavenumbers_cm⁻¹": [1421, 866, 688], "film's_change": {"furthest_move": "O by 0.27 Å"}, "atoms_within_3.5_Å_xyz": "H 0.00 0.00 0.00; In 0.26 -1.85 -0.19; In -0.89 1.39 1.24; In 1.92 1.19 -0.69; O 1.83 0.80 1.56; O -2.32 0.97 -0.39; O 0.07 2.54 -0.35; O 2.19 -0.96 -1.01; O -1.84 -2.09 0.35; O -1.05 -0.26 2.65; O 1.09 -2.25 1.68; Zn 0.93 -0.66 2.80; O -0.33 -1.98 -2.36; O 1.12 1.00 -2.73; In -1.67 2.57 -1.64", "formation_energy_eV": {"r²SCAN": 1.27, "HSE06": 1.14, "DD-PBE0": 0.82, "HISS": 0.69, "HSE06, relaxed": 1.1}}, {"hydrogen_is": "H on metal", "hydrogen": [{"nearest_O_Å": 2.482, "its_metals": "In at 1.84 Å (5 O), In at 2.30 Å (5 O)", "Bader_charge_e": -0.47}], "H's_wavenumbers_cm⁻¹": [1441, 733, 642], "film's_change": {"furthest_move": "O by 0.96 Å", "move_over_0.5_Å": "2 O", "bonds_broken": "1 In–O"}, "atoms_within_3.5_Å_xyz": "H 0.00 0.00 0.00; In 0.66 -1.24 -1.19; In 0.18 2.28 0.20; Zn -2.18 0.03 -0.87; Zn -0.92 -1.47 1.65; O -1.76 1.74 -0.18; O -0.39 -2.56 0.14; O 1.89 1.63 1.10; O 0.78 2.09 -1.79; O -1.54 -1.37 -2.02; O 0.57 -0.78 2.79; O 2.67 -0.40 -1.42; O -2.82 -1.21 0.60; O 0.69 -0.68 -3.30", "formation_energy_eV": {"r²SCAN": 1.35, "HSE06": 1.2, "DD-PBE0": 0.88, "HISS": 0.71, "HSE06, relaxed": 1.15}}], "level_(+1/−1)_with_H⁻_alone_at_−1,_from_the_conduction_edge_eV": {"r²SCAN": 1.39, "HSE06": 1.24, "DD-PBE0": 0.93, "HISS": 0.83, "HSE06, relaxed": 1.21}, "methods_agree_on_its_sign": true, "lowest_hydroxyls_beside_two_trapped_electrons_at_charge_−1,_from_378_starts": [{"hydrogen_is": "a hydroxyl", "hydrogen": [{"nearest_O_Å": 1.02, "next_O_Å": 1.5, "between_those_O_Å": 2.52, "nearest_O's_metals": "Zn at 1.98 Å (4 O), Zn at 2.01 Å (4 O), In at 2.24 Å (5 O)", "Bader_charge_e": 0.62}], "trapped_electrons": {"of_the_highest_filled_level": "Sn with 5 O has 18% (and gains 0.75 e), In with 5 O has 13% (and gains 0.31 e)", "closest_of_those_metals": "Sn–In at 2.99 Å, against 3.72 in the perfect film"}, "H's_wavenumbers_cm⁻¹": [2611, 1258, 1130], "film's_change": {"furthest_move": "O by 2.01 Å", "move_over_0.5_Å": "2 O and 1 Zn", "bonds_broken": "1 In–O, 1 Sn–O and 2 Zn–O", "bonds_made": "2 In–O and 3 Zn–O"}, "atoms_within_3.5_Å_xyz": "H 0.00 0.00 0.00; O -0.36 -0.93 0.23; O 0.65 1.32 -0.27; Zn 1.31 -1.72 1.02; Zn 0.79 0.46 -2.23; Zn -0.89 -1.85 -1.45; In -0.58 2.47 0.89; In -1.33 -0.79 2.24; O 0.68 -1.42 -2.48; In 2.69 1.36 0.24; O -0.80 1.33 2.61; O -1.36 0.63 -2.65; O 2.90 -0.61 1.01; O 0.76 -1.26 2.87; O -2.32 2.38 -0.28; O 2.74 0.89 -1.89", "formation_energy_eV": {"r²SCAN": 0.1, "HSE06": -0.04, "DD-PBE0": -0.34, "HISS": -0.34, "HSE06, relaxed": -0.07}, "notes": ["Here, in r²SCAN, the highest filled level lies over the conduction edge or within 0.3 eV of it, so in a larger cell the band may take its electrons.", "The film doesn't go back once this form is undone, but in r²SCAN stays 0.73 eV over where it began, which could hide a gain of its own."]}], "that_level_with_the_lower_of_H⁻_and_a_hydroxyl_beside_two_trapped_electrons_eV": {"r²SCAN": 0.8, "HSE06": 0.65, "DD-PBE0": 0.35, "HISS": 0.32, "HSE06, relaxed": 0.62}, "methods_agree_on_that_one's_sign": true, "note_on_it": "In r²SCAN it rests on a shallow trap, whose electrons the band may take in a larger cell.", "notes": ["The defect was undone at 42 minima of charge +1, and the film gained under 0.05 eV at each."], "run_times": ["rough r²SCAN relaxations of a search, in our DFT code, 169 runs (145 to 146 atoms): 50 to 1,560 s each on 4 vCPUs (AMD EPYC, Intel Xeon).", "r²SCAN single points at the search's sites, with the search for lower states, in our DFT code, 4 runs (146 atoms): 1,180 to 4,863 s each on 8 vCPUs (AMD EPYC, Intel Xeon).", "r²SCAN relaxation and single point, in our DFT code, 11 runs (145 to 146 atoms): 131 to 669 s each on 8 vCPUs (AMD EPYC, Intel Xeon).", "single points in HSE06, DD-PBE0, HISS, with the search for lower states, in our DFT code, 19 runs (145 to 146 atoms): 36 to 66 s each on one H100.", "HSE06 relaxation and single point, in our DFT code, 6 runs (145 to 146 atoms): 21 to 29 s each on one H100.", "single points in r²SCAN, HSE06, DD-PBE0, HISS, with the search for lower states, in our DFT code (145 atoms): 95 s on one H100.", "single points in HSE06, with the search for lower states, in our DFT code (145 atoms): 32 s on one H100.", "HSE06 relaxation and single point, in our DFT code, 4 runs (146 atoms): 1,139 to 1,444 s each on 16 vCPUs (Intel Xeon).", "the whole cell's rough r²SCAN force constants, by finite differences, in our DFT code, 12 runs (146 atoms): 4,582 to 12,260 s each on 4 vCPUs (AMD EPYC, Intel Xeon).", "r²SCAN saddle search and single point, in our DFT code, 9 runs (146 atoms): 159 to 655 s each on 8 vCPUs (AMD EPYC, Intel Xeon).", "HSE06 saddle search and single point, in our DFT code, 6 runs (146 atoms): 28 to 40 s each on one H100.", "HSE06 saddle search and single point, in our DFT code, 3 runs (146 atoms): 1,392 to 1,938 s each on 16 vCPUs (Intel Xeon).", "the whole cell's rough r²SCAN force constants, by finite differences, in our DFT code, 3 runs (146 atoms): 113 to 171 s each on one H100.", "the molecule H₂ in each method, in our DFT code (2 atoms): 128 s on 8 vCPUs (AMD EPYC).", "r²SCAN force constants by finite differences, in our DFT code, 9 runs (146 atoms): 211 to 912 s each on 8 vCPUs (AMD EPYC, Intel Xeon)."]}